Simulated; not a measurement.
{"formula": "MgMnRu2", "space_group": "P4/mmm", "property": "plasma frequency and Fermi velocity", "method": {"name": "r²SCAN", "program": "The DFT code and BoltzTraP2 26.3.1", "known_error": "In our tests on 28 metals, its plasma frequencies missed the measured ones by 13% in the median and were mostly too high, most of all in the magnets Fe and FeSn, at 1.7 and 2.6 times the measured."}, "notes": ["BoltzTraP2 interpolated the bands from 432 irreducible k-points. The sums over the Fermi surface are at 300 K, without spin–orbit coupling. The plasma frequency is Drude's, unscreened. All electrons are taken to have one mean free path λ, which isn't calculated. Correlations that make electrons heavier are left out.", "These are the figures of the magnetic order that is given, and can change much with that order.", "The remaining notes are on the crystal's structure and ground state.", "r²SCAN can give a metal moments that are too large, or that the real one lacks, and can choose the wrong order."], "structure": {"cell": {"a": 2.988, "c": 6.323}, "sites": [["Mg", "1a", 0, 0, 0], ["Mn", "1b", 0, 0, 0.5], ["Ru", "2h", 0.5, 0.5, 0.2739]], "relaxed_in": "r²SCAN", "starting_structure": "a calculated one from the Alexandria database"}, "values": {"plasma_frequency_eV": 5.11, "rms_fermi_velocity_1e5_m_per_s": 5.4, "resistivity_times_mean_free_path_1e-16_ohm_m2": 11.4, "lowest_plasma_frequency_eV": 3.05, "highest_plasma_frequency_eV": 5.87, "resistivity_times_mean_free_path_along_best_axis_1e-16_ohm_m2": 8.8, "resistivity_times_mean_free_path_along_worst_axis_1e-16_ohm_m2": 27.5}, "ground_state": {"method": "r²SCAN", "program": "dft", "energy_above_hull_meV_per_atom": 102, "magnetic_order": "antiferromagnetic"}, "notes_on_the_results": {"notes": ["The plasma frequency is 5.87 eV in the ab plane and 3.05 along c, with a root mean square of 5.11. On their own k-mesh, these sums have 0.48 states per eV and atom at the Fermi level.", "The resistivity times λ is 8.80 × 10⁻¹⁶ Ω m² in the ab plane and 27.5 along c, with a harmonic mean of 11.4."]}, "run_times": {"this_property": ["r²SCAN single point with band energies, 5 runs (8 atoms, 1,944 k-points, spin-polarised): from 23 s (bands at 84 k-points) to 34 s (bands at 432 k-points) on 16 vCPUs, summing to 2.1 min.", "BoltzTraP2, band interpolation and Boltzmann transport, 3 runs (8 atoms, 16 bands): from 18 s (84 irreducible k-points) to 19 s (432 irreducible k-points) on 4 vCPUs (AMD EPYC), summing to 55 s.", "Together these used 38 vCPU-minutes."]}}